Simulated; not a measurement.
{"subject": "A step of wet etching: the Si–Si bond of Si(OH)F₂–SiH₃, attacked in water by HF, with 3 further water molecules", "context": "The cluster is a free molecule that stands for one site of silicon, with no lattice to hold it. The etchant is met in dilute HF. Clusters and etchants are crossed systematically, so this needn't be a workable etch, and one step's rate isn't a film's etch rate.", "cluster_smiles": "O[Si:1](F)(F)[SiH3:2]", "etchant_smiles": "[FH:3]", "numbered_atoms": "1 is the centre, 2 leaves it, and 3 or an atom like it attacks. Protons on N, O, S and halogens are free to move, so the names are of the starting forms.", "total_charge": 0, "method": {"search": "A learned potential (OrbMol-v2), with a correction for the solvent that we fitted to DFT, searched at random for the complexes, intermediates and saddles, with protons passing directly or by way of the other molecules. It kept only paths on which the named etchant breaks the named bond, though a water may bind the centre too, and which leave the cluster's other bonds whole. So an attack by another of the molecules, on another bond or on a capping group may be faster. Most of that search ran on a quicker network that we taught to copy the potential, which then refined the lowest. All structures are closed shells, so no path by way of radicals, or of the solid's own electrons and holes, was searched.", "structures_and_vibrations": "B3LYP-D4 in PySCF, in a C-PCM continuum of water with SMD's radii (but at least 2 Å for metals), then converged the lowest candidates, followed each saddle downhill to both its ends by relaxations in short steps, and gave the vibrations, by differences of its forces. Its basis is def2-SVP on H to F, and def2-TZVP on heavier atoms without the main groups' f functions, with diffuse functions on N, chalcogens and halogens. Every structure, vibration and energy here is from DFT or beyond. ", "energies": "Final energies are single points by PySCF, in the def2-TZVPD basis with density fitting, in SMD's continuum of water at 25 °C, with SMD18's radii for Br and I and at least 2 Å for each metal. Elements past Kr have def2's scalar-relativistic core potentials, and there is no other relativity, no spin–orbit coupling and no counterpoise correction. The second continuum is C-PCM, with 1.2 times the van der Waals radii (1.32 Å for H, and at least 2.4 Å for metals) and no surface tensions. The values in a vacuum are on the same structures. There most ions with two or more negative charges don't bind their last electrons, which only the basis holds in. CCSD(T) is a composite estimate of its basis limit in a vacuum, with ωB97M-V's solvation energy added: Hartree–Fock in quadruple zeta, MP2's correlation extrapolated from triple and quadruple zeta (both by PySCF), and Psi4's DLPNO-CCSD(T) less its local MP2 in triple zeta, with its normal cut-offs, but for a tight one on pairs and looser ones on triples. The bases are jun-cc-pV(n+d)Z for H, B to F and Al to Cl, cc-pwCVnZ for the d block, and aug-cc-pwCVnZ less its highest diffuse shell for the heavier p block, with core potentials from Cu on. The d block's outer cores and the heavier p block's d shells are correlated, and other cores are frozen. On 14 small reactions of ours, the local approximation was 0.014 eV (0.6% of their mean size) from canonical CCSD(T) on average, and at most 0.04 eV (3%), and bound every complex a little too weakly.", "charges_and_bond_orders": "Charges, Wiberg's bond orders (both in intrinsic atomic orbitals) and frontier levels are ωB97M-V's in SMD. Atoms are numbered by their lines in that point's own structure, and angles are in degrees.", "free_energies": "A free energy adds to each method's energy the zero-point and thermal terms of a rigid rotor and harmonic oscillator, with Grimme's free-rotor entropy for soft modes, at 1 mol/L. Each state is the lowest arrangement that was found for it, with no symmetry number or entropy of conformers, so values are for one bond. Changes of conformer and of hydrogen bonds, the moves of protons away from an intermediate's centre or within the reactants' and products' complexes, and a metal's uptake of water are all taken to be fast.", "barriers_and_rates": "The barrier is the largest rise in free energy along the path, from the separate reactants, their complex, or any intermediate that is reached before that rise's top. B3LYP-D4, with estimated thermal terms, judges which minima off the path are so reached. But where such a minimum seemed deep enough to raise the barrier, and its way in lay within about 30 kJ/mol of that top, ωB97M-V at 25 °C settles it for all methods. Every method's barrier is along the path that is lowest by ωB97M-V, which needn't be its own lowest. Rates are Eyring's, with no tunnelling or recrossing. The continuum is that of pure water at 25 °C at every temperature, which is a rough stand-in for a hot or concentrated bath, and its own entropy is counted in the energy. Bringing molecules together costs a gas's entropy here, so a barrier from the separate reactants probably grows too fast with temperature, by roughly 15 kJ/mol in 100 K, and these rates give no reliable activation energy."}, "known_errors": "These calculations missed their check against measurements, in every method. On 31 measured rates of molecules in water, ωB97M-V's barriers are 13 kJ/mol (17%) off on average, which is over a hundredfold in rate. It orders 49 of 53 clearly different pairs of molecules' rates rightly, but its differences are about as far off as the measured ones are large. Against 19 etch rates of Si, Ge and their compounds, each taken as one site's barrier, it's 27 kJ/mol (30%) off, and orders only 16 of 21 clear pairs rightly, so it doesn't predict selectivities. Its 22 activation energies are 30 kJ/mol (51%) too low on average. No molecule tested an oxidation, fluoride's attack on Si, or any bond of Si or Ge but Si–O, and nothing tested HfO₂, ZrO₂, a low-k film or any III–V compound but AlN. For Si–Si and Si–H bonds, ωB97M-V's barriers are 4 kJ/mol (5%) off on average against five etch rates of silicon, in baths with no oxidant. In our own tests, three new searches in place of the one, with an earlier and less thorough way of following them up, moved 102 barriers by 4 kJ/mol (6%) on average, 13 of them by over 10, and by at most 26. Converging and vibrating the structures again in a triple-zeta basis on every atom moved 21 smaller cases' barriers by 1.2 kJ/mol (1.4%) on average, and by at most 4. The forces leave out the grid's response. Adding it, on a finer grid, moved 34 structures' free energies by 0.3 kJ/mol on average (0.4% of a typical barrier), and by at most 3.", "separate_reactants": {"about": "The zero of every level is the cluster alone at 1 mol/L, and the etchant together with its waters at 1 mol/L, each in the continuum.", "cluster": {"centre": "Si2", "centre's_charge": 1.64, "centre's_neighbours": [{"atoms": "Si2–Si5", "group": "SiH₃, which leaves", "length_ang": 2.332, "bond_order": 0.93, "charge": 0.35}, {"atoms": "Si2–O1", "group": "OH", "length_ang": 1.621, "bond_order": 0.82, "charge": -0.9, "hydrogen_bonds_accepted": 0, "angle_from_the_leaving_atom": 111}, {"atoms": "Si2–F3", "group": "F", "length_ang": 1.616, "bond_order": 0.62, "charge": -0.59, "hydrogen_bonds_accepted": 0, "angle_from_the_leaving_atom": 112}, {"atoms": "Si2–F4", "group": "F", "length_ang": 1.616, "bond_order": 0.62, "charge": -0.59, "hydrogen_bonds_accepted": 0, "angle_from_the_leaving_atom": 112}], "highest_filled_eV": -11.064, "lowest_empty_eV": 0.786}, "etchant_with_its_waters": {"molecules": "HF + 3 H₂O", "highest_filled_eV": -11.694}}, "mechanism": "associative: the centre takes a new group, and the bond breaks afterwards", "lowest_path_found": [{"point": "the reactants' complex", "molecules": "Si₂H₄OF₂ + HF + 3 H₂O", "free_energy_at_25_C_kJ_per_mol": {"ωB97M-V": 23.0, "PBE0-D3(BJ)": 16.8, "r²SCAN-D4": 16.1, "LC-ωPBE-D3(BJ)": 21.5, "CCSD(T)": 25.6, "ωB97M-V in C-PCM": 25.4}, "energy_without_thermal_terms_by_ωB97M-V_kJ_per_mol": -29.9, "centre": "Si2", "centre's_charge": 1.64, "centre's_neighbours": [{"atoms": "Si2–Si5", "group": "SiH₃, which leaves", "length_ang": 2.336, "bond_order": 0.92, "charge": 0.32}, {"atoms": "Si2–O1", "group": "OH", "length_ang": 1.617, "bond_order": 0.8, "charge": -0.92, "hydrogen_bonds_accepted": 1, "angle_from_the_leaving_atom": 117}, {"atoms": "Si2–F3", "group": "F", "length_ang": 1.617, "bond_order": 0.62, "charge": -0.58, "hydrogen_bonds_accepted": 0, "angle_from_the_leaving_atom": 110}, {"atoms": "Si2–F4", "group": "F", "length_ang": 1.614, "bond_order": 0.63, "charge": -0.58, "hydrogen_bonds_accepted": 0, "angle_from_the_leaving_atom": 111}]}, {"point": "saddle 1", "what": "Between the two ends of its descents, Si2–F6 forms, H10 moves from O8 to O9 and H16 moves from F6 to O8.", "unstable_mode_per_cm": "188i", "that_mode_mostly_changes": ["Si2–F6", "F6–H16", "O8–H16"], "free_energy_at_25_C_kJ_per_mol": {"ωB97M-V": 34.0, "PBE0-D3(BJ)": 35.5, "r²SCAN-D4": 27.6, "LC-ωPBE-D3(BJ)": 36.1, "CCSD(T)": 44.4, "ωB97M-V in C-PCM": 39.7}, "energy_without_thermal_terms_by_ωB97M-V_kJ_per_mol": -20.8, "centre": "Si2", "centre's_charge": 1.61, "centre's_neighbours": [{"atoms": "Si2–Si5", "group": "SiH₃, which leaves", "length_ang": 2.329, "bond_order": 0.92, "charge": 0.35}, {"atoms": "Si2–O1", "group": "OH", "length_ang": 1.65, "bond_order": 0.74, "charge": -0.88, "hydrogen_bonds_accepted": 1, "angle_from_the_leaving_atom": 123}, {"atoms": "Si2–F3", "group": "F", "length_ang": 1.621, "bond_order": 0.62, "charge": -0.59, "hydrogen_bonds_accepted": 0, "angle_from_the_leaving_atom": 116}, {"atoms": "Si2–F4", "group": "F", "length_ang": 1.64, "bond_order": 0.58, "charge": -0.61, "hydrogen_bonds_accepted": 0, "angle_from_the_leaving_atom": 105}, {"atoms": "Si2–F6", "group": "F", "length_ang": 2.303, "bond_order": 0.17, "charge": -0.62, "hydrogen_bonds_accepted": 1, "angle_from_the_leaving_atom": 76}], "other_changing_bonds": [{"atoms": "F6–H16", "length_ang": 1.226, "bond_order": 0.33}, {"atoms": "O8–H10", "length_ang": 1.031, "bond_order": 0.64}, {"atoms": "O8–H16", "length_ang": 1.132, "bond_order": 0.49}, {"atoms": "O9–H10", "length_ang": 1.527, "bond_order": 0.19}]}, {"point": "intermediate 1", "what": "an adduct", "molecules": "Si₂H₄OF₃⁻ + H₃O⁺ + 2 H₂O", "free_energy_at_25_C_kJ_per_mol": {"ωB97M-V": 17.4, "PBE0-D3(BJ)": 19.6, "r²SCAN-D4": 11.3, "LC-ωPBE-D3(BJ)": 21.6, "CCSD(T)": 25.9, "ωB97M-V in C-PCM": 29.5}, "energy_without_thermal_terms_by_ωB97M-V_kJ_per_mol": -49.5, "centre": "Si2", "centre's_charge": 1.63, "centre's_neighbours": [{"atoms": "Si2–Si5", "group": "SiH₃, which leaves", "length_ang": 2.346, "bond_order": 0.9, "charge": 0.3}, {"atoms": "Si2–O1", "group": "OH", "length_ang": 1.694, "bond_order": 0.67, "charge": -0.86, "hydrogen_bonds_accepted": 1, "angle_from_the_leaving_atom": 126}, {"atoms": "Si2–F3", "group": "F", "length_ang": 1.714, "bond_order": 0.49, "charge": -0.65, "hydrogen_bonds_accepted": 0, "angle_from_the_leaving_atom": 94}, {"atoms": "Si2–F4", "group": "F", "length_ang": 1.746, "bond_order": 0.45, "charge": -0.63, "hydrogen_bonds_accepted": 1, "angle_from_the_leaving_atom": 88}, {"atoms": "Si2–F6", "group": "F", "length_ang": 1.66, "bond_order": 0.57, "charge": -0.59, "hydrogen_bonds_accepted": 1, "angle_from_the_leaving_atom": 121}]}, {"point": "saddle 2", "what": "Between the two ends of its descents, Si2–Si5 breaks.", "unstable_mode_per_cm": "176i", "that_mode_mostly_changes": ["Si2–Si5"], "free_energy_at_25_C_kJ_per_mol": {"ωB97M-V": 96.4, "PBE0-D3(BJ)": 97.8, "r²SCAN-D4": 87.9, "LC-ωPBE-D3(BJ)": 115.3, "CCSD(T)": 106.3, "ωB97M-V in C-PCM": 111.0}, "energy_without_thermal_terms_by_ωB97M-V_kJ_per_mol": 42.6, "centre": "Si2", "centre's_charge": 2.04, "centre's_neighbours": [{"atoms": "Si2–Si5", "group": "SiH₃, which leaves", "length_ang": 3.187, "bond_order": 0.21, "charge": -0.23}, {"atoms": "Si2–O1", "group": "OH", "length_ang": 1.621, "bond_order": 0.78, "charge": -0.88, "hydrogen_bonds_accepted": 1, "angle_from_the_leaving_atom": 83}, {"atoms": "Si2–F3", "group": "F", "length_ang": 1.595, "bond_order": 0.64, "charge": -0.56, "hydrogen_bonds_accepted": 0, "angle_from_the_leaving_atom": 72}, {"atoms": "Si2–F4", "group": "F", "length_ang": 1.597, "bond_order": 0.64, "charge": -0.56, "hydrogen_bonds_accepted": 0, "angle_from_the_leaving_atom": 83}, {"atoms": "Si2–F6", "group": "F", "length_ang": 1.609, "bond_order": 0.62, "charge": -0.59, "hydrogen_bonds_accepted": 0, "angle_from_the_leaving_atom": 173}]}, {"point": "intermediate 2", "what": "an intermediate with the bond broken and a new group on the centre", "molecules": "SiHOF₃ + SiH₃⁻ + H₃O⁺ + 2 H₂O", "free_energy_at_25_C_kJ_per_mol": {"ωB97M-V": 77.6, "PBE0-D3(BJ)": 73.1, "r²SCAN-D4": 61.3, "LC-ωPBE-D3(BJ)": 94.1, "CCSD(T)": 82.2, "ωB97M-V in C-PCM": 88.3}, "energy_without_thermal_terms_by_ωB97M-V_kJ_per_mol": 31.4, "centre": "Si2", "centre's_charge": 2.13, "centre's_neighbours": [{"atoms": "Si2–Si5", "group": "SiH₃, which leaves", "length_ang": 4.11, "bond_order": 0, "charge": -0.17}, {"atoms": "Si2–O1", "group": "OH", "length_ang": 1.587, "bond_order": 0.85, "charge": -0.92, "hydrogen_bonds_accepted": 1, "angle_from_the_leaving_atom": 44}, {"atoms": "Si2–F3", "group": "F", "length_ang": 1.589, "bond_order": 0.66, "charge": -0.57, "hydrogen_bonds_accepted": 0, "angle_from_the_leaving_atom": 82}, {"atoms": "Si2–F4", "group": "F", "length_ang": 1.596, "bond_order": 0.64, "charge": -0.56, "hydrogen_bonds_accepted": 1, "angle_from_the_leaving_atom": 96}, {"atoms": "Si2–F6", "group": "F", "length_ang": 1.587, "bond_order": 0.66, "charge": -0.57, "hydrogen_bonds_accepted": 0, "angle_from_the_leaving_atom": 152}]}, {"point": "saddle 3", "what": "Between the two ends of its descents, H10 moves from O1 to Si5, H15 moves from O9 to O7 and H17 moves from O7 to O1.", "unstable_mode_per_cm": "154i", "that_mode_mostly_changes": ["Si5–H10", "O1–H10"], "free_energy_at_25_C_kJ_per_mol": {"ωB97M-V": 78.1, "PBE0-D3(BJ)": 72.9, "r²SCAN-D4": 60.0, "LC-ωPBE-D3(BJ)": 94.0, "CCSD(T)": 83.3, "ωB97M-V in C-PCM": 88.7}, "energy_without_thermal_terms_by_ωB97M-V_kJ_per_mol": 33.8, "centre": "Si2", "centre's_charge": 2.12, "centre's_neighbours": [{"atoms": "Si2–Si5", "group": "SiH₃, which leaves", "length_ang": 4.08, "bond_order": 0, "charge": -0.14}, {"atoms": "Si2–O1", "group": "OH", "length_ang": 1.584, "bond_order": 0.87, "charge": -0.93, "hydrogen_bonds_accepted": 1, "angle_from_the_leaving_atom": 44}, {"atoms": "Si2–F3", "group": "F", "length_ang": 1.598, "bond_order": 0.63, "charge": -0.57, "hydrogen_bonds_accepted": 1, "angle_from_the_leaving_atom": 90}, {"atoms": "Si2–F4", "group": "F", "length_ang": 1.591, "bond_order": 0.65, "charge": -0.57, "hydrogen_bonds_accepted": 0, "angle_from_the_leaving_atom": 88}, {"atoms": "Si2–F6", "group": "F", "length_ang": 1.589, "bond_order": 0.66, "charge": -0.57, "hydrogen_bonds_accepted": 0, "angle_from_the_leaving_atom": 155}], "other_changing_bonds": [{"atoms": "O1–H10", "length_ang": 1.093, "bond_order": 0.54}, {"atoms": "Si5–H10", "length_ang": 2.05, "bond_order": 0.33}, {"atoms": "O7–H15", "length_ang": 1.511, "bond_order": 0.2}, {"atoms": "O9–H15", "length_ang": 1.038, "bond_order": 0.63}]}, {"point": "the products' complex", "molecules": "SiH₃O₂F₃ + SiH₄ + 2 H₂O", "free_energy_at_25_C_kJ_per_mol": {"ωB97M-V": -98.1, "PBE0-D3(BJ)": -74.8, "r²SCAN-D4": -95.5, "LC-ωPBE-D3(BJ)": -87.1, "CCSD(T)": -93.3, "ωB97M-V in C-PCM": -91.7}, "energy_without_thermal_terms_by_ωB97M-V_kJ_per_mol": -147.8, "centre": "Si2", "centre's_charge": 2.03, "centre's_neighbours": [{"atoms": "Si2–Si5", "group": "SiH₄, which leaves", "length_ang": 4.204, "bond_order": 0, "charge": 0.57}, {"atoms": "Si2–O1", "group": "OH", "length_ang": 1.654, "bond_order": 0.74, "charge": -0.92, "hydrogen_bonds_accepted": 0}, {"atoms": "Si2–F3", "group": "F", "length_ang": 1.633, "bond_order": 0.6, "charge": -0.6, "hydrogen_bonds_accepted": 0}, {"atoms": "Si2–F4", "group": "F", "length_ang": 1.688, "bond_order": 0.52, "charge": -0.65, "hydrogen_bonds_accepted": 0}, {"atoms": "Si2–F6", "group": "F", "length_ang": 1.676, "bond_order": 0.52, "charge": -0.65, "hydrogen_bonds_accepted": 0}, {"atoms": "Si2–O7", "group": "OH₂", "length_ang": 1.731, "bond_order": 0.55, "charge": -0.72, "hydrogen_bonds_accepted": 0}]}], "barrier": {"at_25_C_kJ_per_mol": {"ωB97M-V": 96.4, "PBE0-D3(BJ)": 97.8, "r²SCAN-D4": 87.9, "LC-ωPBE-D3(BJ)": 115.3, "CCSD(T)": 106.3, "ωB97M-V in C-PCM": 111.0}, "range_over_the_methods_kJ_per_mol": 27.4, "that_range_as_percent_of_ωB97M-V's_barrier": 28, "by_ωB97M-V_it_runs": "from the separate reactants to saddle 2", "its_parts_by_ωB97M-V_kJ_per_mol": {"energy_in_a_vacuum": 84.2, "the_continuum": -41.6, "zero_point_energy": 5.0, "thermal_enthalpy": 0.8, "minus_T_times_entropy": 48.0}, "the_same_rise_by_the_structures'_B3LYP-D4_kJ_per_mol": 121.3}, "rates": [{"celsius": 25, "barrier_by_ωB97M-V_kJ_per_mol": 96.4, "log10_of_the_rate_per_second_with_1_mol_per_L_of_etchant": {"ωB97M-V": -4.1, "PBE0-D3(BJ)": -4.3, "r²SCAN-D4": -2.6, "LC-ωPBE-D3(BJ)": -7.4, "CCSD(T)": -5.8, "ωB97M-V in C-PCM": -6.6}, "log10_of_the_dilute_rate_constant_from_the_separate_reactants_by_ωB97M-V_L_per_mol_s": -4.1}, {"celsius": 80, "barrier_by_ωB97M-V_kJ_per_mol": 105.9, "log10_of_the_rate_per_second_with_1_mol_per_L_of_etchant": {"ωB97M-V": -2.8, "PBE0-D3(BJ)": -3.0, "r²SCAN-D4": -1.5, "LC-ωPBE-D3(BJ)": -5.6, "CCSD(T)": -4.3, "ωB97M-V in C-PCM": -5.0}}], "another_path": {"mechanism": "associative: the centre takes a new group, and the bond breaks afterwards", "points": ["the reactants' complex", "saddle 1", "intermediate 1", {"point": "saddle 4", "what": "Between the two ends of its descents, Si2–Si5 breaks, H10 moves from O1 to Si5, H16 moves from O7 to O1 and H19 moves from O9 to O7.", "unstable_mode_per_cm": "161i", "that_mode_mostly_changes": ["Si2–Si5", "Si5–H10"], "free_energy_at_25_C_kJ_per_mol": {"ωB97M-V": 96.5, "PBE0-D3(BJ)": 97.0, "r²SCAN-D4": 87.7, "LC-ωPBE-D3(BJ)": 115.1, "CCSD(T)": 108.2, "ωB97M-V in C-PCM": 109.5}, "energy_without_thermal_terms_by_ωB97M-V_kJ_per_mol": 43.8, "centre": "Si2", "centre's_charge": 2.05, "centre's_neighbours": [{"atoms": "Si2–Si5", "group": "SiH₃, which leaves", "length_ang": 3.26, "bond_order": 0.18, "charge": -0.26}, {"atoms": "Si2–O1", "group": "OH", "length_ang": 1.621, "bond_order": 0.77, "charge": -0.88, "hydrogen_bonds_accepted": 1, "angle_from_the_leaving_atom": 79}, {"atoms": "Si2–F3", "group": "F", "length_ang": 1.605, "bond_order": 0.63, "charge": -0.59, "hydrogen_bonds_accepted": 0, "angle_from_the_leaving_atom": 175}, {"atoms": "Si2–F4", "group": "F", "length_ang": 1.593, "bond_order": 0.65, "charge": -0.56, "hydrogen_bonds_accepted": 0, "angle_from_the_leaving_atom": 73}, {"atoms": "Si2–F6", "group": "F", "length_ang": 1.593, "bond_order": 0.65, "charge": -0.57, "hydrogen_bonds_accepted": 0, "angle_from_the_leaving_atom": 83}], "other_changing_bonds": [{"atoms": "Si5–H10", "length_ang": 2.623, "bond_order": 0.06}, {"atoms": "O7–H19", "length_ang": 1.463, "bond_order": 0.23}, {"atoms": "O9–H19", "length_ang": 1.051, "bond_order": 0.6}]}, "the products' complex"], "barrier_at_25_C_kJ_per_mol": {"ωB97M-V": 96.5, "PBE0-D3(BJ)": 97.0, "r²SCAN-D4": 87.7, "LC-ωPBE-D3(BJ)": 115.1, "CCSD(T)": 108.2, "ωB97M-V in C-PCM": 109.5}}, "other_minima": [{"point": "intermediate 3", "what": "an adduct", "molecules": "Si₂H₇O₂F₃ + 2 H₂O", "free_energy_at_25_C_kJ_per_mol": {"ωB97M-V": 26.0, "PBE0-D3(BJ)": 37.9, "r²SCAN-D4": 27.4, "LC-ωPBE-D3(BJ)": 32.3, "CCSD(T)": 36.4, "ωB97M-V in C-PCM": 32.7}, "energy_without_thermal_terms_by_ωB97M-V_kJ_per_mol": -42.5, "centre": "Si2", "centre's_charge": 1.64, "centre's_neighbours": [{"atoms": "Si2–Si5", "group": "SiH₃, which leaves", "length_ang": 2.367, "bond_order": 0.85, "charge": 0.25}, {"atoms": "Si2–O1", "group": "OH₂", "length_ang": 1.908, "bond_order": 0.4, "charge": -0.69, "hydrogen_bonds_accepted": 0, "angle_from_the_leaving_atom": 174}, {"atoms": "Si2–F3", "group": "F", "length_ang": 1.695, "bond_order": 0.51, "charge": -0.64, "hydrogen_bonds_accepted": 0, "angle_from_the_leaving_atom": 95}, {"atoms": "Si2–F4", "group": "F", "length_ang": 1.687, "bond_order": 0.51, "charge": -0.64, "hydrogen_bonds_accepted": 0, "angle_from_the_leaving_atom": 95}, {"atoms": "Si2–F6", "group": "F", "length_ang": 1.68, "bond_order": 0.53, "charge": -0.64, "hydrogen_bonds_accepted": 0, "angle_from_the_leaving_atom": 98}, {"atoms": "Si2–O9", "group": "OH₂", "length_ang": 1.993, "bond_order": 0.34, "charge": -0.7, "hydrogen_bonds_accepted": 0, "angle_from_the_leaving_atom": 88}]}], "ways_into_side_wells": [{"from": "the reactants' complex", "to": "intermediate 3", "point": "saddle 5", "what": "Between the two ends of its descents, Si2–F6 forms, Si2–O7 forms, H14 moves from F6 to O8 and H18 moves from O8 to O1.", "unstable_mode_per_cm": "277i", "that_mode_mostly_changes": ["F6–H14", "O8–H14", "Si2–F6"], "free_energy_at_25_C_kJ_per_mol": {"ωB97M-V": 87.4, "PBE0-D3(BJ)": 96.3, "r²SCAN-D4": 83.1, "LC-ωPBE-D3(BJ)": 91.6, "CCSD(T)": 104.4, "ωB97M-V in C-PCM": 94.6}, "energy_without_thermal_terms_by_ωB97M-V_kJ_per_mol": 29.4, "centre": "Si2", "centre's_charge": 1.59, "centre's_neighbours": [{"atoms": "Si2–Si5", "group": "SiH₃, which leaves", "length_ang": 2.359, "bond_order": 0.88, "charge": 0.28}, {"atoms": "Si2–O1", "group": "OH", "length_ang": 1.738, "bond_order": 0.61, "charge": -0.88, "hydrogen_bonds_accepted": 1, "angle_from_the_leaving_atom": 93}, {"atoms": "Si2–F3", "group": "F", "length_ang": 1.669, "bond_order": 0.54, "charge": -0.63, "hydrogen_bonds_accepted": 0, "angle_from_the_leaving_atom": 102}, {"atoms": "Si2–F4", "group": "F", "length_ang": 1.667, "bond_order": 0.55, "charge": -0.62, "hydrogen_bonds_accepted": 0, "angle_from_the_leaving_atom": 161}, {"atoms": "Si2–F6", "group": "F", "length_ang": 2.169, "bond_order": 0.21, "charge": -0.58, "hydrogen_bonds_accepted": 1, "angle_from_the_leaving_atom": 81}, {"atoms": "Si2–O7", "group": "OH₂", "length_ang": 1.986, "bond_order": 0.36, "charge": -0.7, "hydrogen_bonds_accepted": 0, "angle_from_the_leaving_atom": 89}], "other_changing_bonds": [{"atoms": "O1–H18", "length_ang": 1.655, "bond_order": 0.13}, {"atoms": "F6–H14", "length_ang": 1.195, "bond_order": 0.36}, {"atoms": "O8–H14", "length_ang": 1.162, "bond_order": 0.46}]}], "net_reaction": {"about": "That bond's reaction with the neutral reagent, between separate molecules in the continuum with no explicit water, each at 1 mol/L but for water, which is pure. Against eight measured equilibria, ωB97M-V's net reactions are 28 kJ/mol (109%) too favourable for the four in which HF replaces a borate's OH, and 6 (47%) off on average for the rest. Against the NBS tables (Wagman et al., J. Phys. Chem. Ref. Data 11, Suppl. 2, 1982), ωB97M-V in SMD hydrates a lone HF 14 kJ/mol (43%) too weakly, and a water 4 kJ/mol (16%) too strongly, which by itself makes the side with HF too high.", "smiles": "F + O[Si](F)(F)[SiH3] >> O[Si](F)(F)F + [SiH4]", "free_energy_at_25_C_kJ_per_mol": {"ωB97M-V": -144.2, "PBE0-D3(BJ)": -125.5, "r²SCAN-D4": -144.9, "LC-ωPBE-D3(BJ)": -128.7, "CCSD(T)": -144.6, "ωB97M-V in C-PCM": -145.9}, "energy_without_thermal_terms_by_ωB97M-V_kJ_per_mol": -139.3}, "other_saddles_or_held_points": {"about": "These are the structures' own B3LYP-D4 energies, with no thermal terms, above the reactants' complex. None is on the paths above.", "list": [{"between": ["the products' complex", "intermediate 3"], "is_a_saddle": true, "energy_kJ_per_mol": 126.1, "changing_bonds_ang": ["O–H 1.10", "Si–Si 3.06", "Si–H 2.06"]}]}, "starts_in_the_search": 7626, "series": ["Si–SiH₃, with OH or F on the centre, in which what changes is the number of F groups on the centre", "Si(OH)F₂–SiH₃ with each etchant"], "structures_ang": {"the separate cluster": ["O -1.196 1.135 -1.026", "Si -0.057 -0.004 -0.840", "F -0.534 -1.369 -1.561", "F 1.257 0.402 -1.687", "Si 0.439 -0.342 1.413", "H -1.529 1.411 -1.896", "H 0.982 0.920 1.968", "H -0.807 -0.726 2.118", "H 1.445 -1.427 1.511"], "the reactants' complex": ["O 1.679 -0.004 -0.159", "Si 1.185 0.247 -1.678", "F 2.253 -0.404 -2.704", "F 1.357 1.832 -1.929", "Si -0.973 -0.473 -2.207", "F -1.729 -1.140 1.621", "O 0.791 -2.041 1.169", "O 0.939 1.975 1.681", "O -1.625 1.255 1.469", "H 1.366 -0.829 0.348", "H -1.946 0.363 -1.464", "H -1.188 -0.333 -3.668", "H -1.105 -1.894 -1.803", "H -0.149 -1.807 1.340", "H 0.761 -2.849 0.632", "H -1.907 1.549 0.588", "H 1.304 1.806 2.563", "H 1.350 1.302 1.096", "H -1.688 -0.109 1.541", "H -0.674 1.555 1.565"], "saddle 1": ["O -1.299 -0.880 -0.708", "Si -0.213 0.047 -1.534", "F 0.294 1.310 -0.653", "F -1.282 0.843 -2.490", "Si 1.357 -0.861 -2.994", "F 1.232 -1.081 -0.139", "O -2.666 0.556 1.312", "O 1.600 -0.141 1.991", "O -0.445 1.207 2.730", "H 0.772 0.399 2.286", "H 2.702 -0.320 -2.676", "H 1.024 -0.512 -4.400", "H 1.363 -2.338 -2.860", "H -0.655 1.045 3.663", "H -3.091 1.335 0.921", "H 1.429 -0.581 0.962", "H -0.884 -1.539 -0.128", "H -1.273 0.981 2.227", "H -2.312 0.050 0.550", "H 2.346 0.482 1.940"], "intermediate 1": ["O -0.596 -0.600 1.254", "Si -1.218 0.502 0.128", "F -2.758 -0.249 0.179", "F 0.364 1.236 0.043", "Si -2.079 2.629 0.618", "F -1.020 -0.013 -1.438", "O 1.491 -1.924 0.440", "O 2.863 0.184 0.006", "O 0.475 -2.404 -1.869", "H -1.263 -1.213 1.603", "H -1.435 3.165 1.850", "H -1.759 3.575 -0.488", "H -3.551 2.658 0.827", "H 1.097 -2.370 -2.614", "H 0.687 -1.461 0.858", "H 2.162 -1.156 0.295", "H 3.405 0.500 0.746", "H 2.051 0.738 0.017", "H 1.164 -2.192 -0.496", "H -0.079 -1.604 -1.956"], "saddle 2": ["O 1.832 -0.955 0.394", "Si 0.612 -1.460 1.333", "F 0.674 -1.166 2.899", "F -0.894 -1.396 0.801", "Si 0.168 1.666 1.764", "F 0.858 -3.050 1.304", "O 1.229 -0.747 -2.435", "O -0.400 0.945 -1.442", "O -2.646 -0.271 -1.397", "H 1.902 0.018 0.361", "H -0.182 3.040 1.222", "H 1.324 2.042 2.664", "H -0.935 1.515 2.787", "H -0.123 1.042 -0.473", "H 1.693 -1.049 -1.630", "H 1.918 -0.366 -3.005", "H -1.325 0.486 -1.435", "H 0.271 0.290 -1.884", "H -3.400 0.303 -1.182", "H -2.575 -0.887 -0.648"], "intermediate 2": ["O 1.225 -0.843 0.574", "Si 0.393 -2.021 1.235", "F 0.232 -1.897 2.811", "F -1.095 -2.150 0.673", "Si 0.421 2.079 1.512", "F 1.091 -3.417 0.949", "O 1.397 -0.630 -2.233", "O -0.396 1.051 -1.544", "O -2.514 -0.355 -1.262", "H 0.928 0.160 0.731", "H -0.494 3.236 1.172", "H 1.683 2.830 1.873", "H -0.099 1.729 2.889", "H -0.092 1.284 -0.602", "H 1.641 -0.859 -1.313", "H 2.197 -0.249 -2.630", "H -1.267 0.507 -1.437", "H 0.325 0.408 -1.910", "H -3.264 0.154 -0.913", "H -2.312 -1.014 -0.575"], "saddle 3": ["O -0.047 -0.092 -1.542", "Si 0.922 1.115 -1.879", "F 1.566 1.800 -0.587", "F 0.228 2.309 -2.670", "Si -2.588 0.613 0.141", "F 2.144 0.636 -2.775", "O 0.963 -2.422 -0.368", "O 1.638 0.686 2.175", "O -0.062 -1.115 1.554", "H -0.883 0.059 -0.855", "H -3.056 0.531 1.577", "H -3.801 0.070 -0.578", "H -2.739 2.096 -0.112", "H 1.820 1.184 1.359", "H 0.371 -1.724 0.834", "H 0.529 -3.267 -0.570", "H 0.642 -1.787 -1.044", "H 2.497 0.327 2.451", "H 0.642 -0.408 1.825", "H -0.785 -0.612 1.064"], "the products' complex": ["O -1.302 1.545 -1.928", "Si -0.028 1.802 -0.905", "F 0.756 3.235 -0.930", "F -1.014 2.345 0.353", "Si -1.474 -2.099 -0.305", "F 1.040 1.167 -2.030", "O 0.559 0.607 0.201", "O -0.194 0.356 2.615", "O 2.426 -1.061 -0.209", "H 0.160 -0.466 2.991", "H -0.683 -1.841 -1.531", "H -2.345 -3.281 -0.524", "H -0.559 -2.371 0.830", "H 2.181 -1.707 -0.892", "H 1.327 -0.048 -0.015", "H 3.240 -0.645 -0.539", "H -2.317 -0.920 0.006", "H 0.139 1.063 3.193", "H 0.254 0.537 1.183", "H -2.167 1.782 -1.563"], "saddle 4": ["O 1.317 -0.226 -0.854", "Si 1.827 -0.013 0.670", "F 2.714 -1.331 0.900", "F 2.879 1.148 0.958", "Si 0.287 2.804 0.104", "F 0.778 -0.116 1.863", "O 0.039 -2.638 -1.405", "O -2.053 0.332 0.434", "O -1.638 -2.146 0.401", "H 0.744 0.529 -1.119", "H -1.003 3.530 -0.234", "H 0.585 3.462 1.437", "H 1.239 3.592 -0.776", "H -2.687 0.591 -0.255", "H -0.370 -2.699 -2.284", "H 0.575 -1.814 -1.414", "H -1.247 0.885 0.266", "H -1.791 -1.107 0.412", "H -0.950 -2.379 -0.359", "H -1.244 -2.403 1.254"], "intermediate 3": ["O 1.168 0.396 1.498", "Si 1.222 0.479 -0.407", "F 1.396 2.146 -0.160", "F 0.788 -1.149 -0.319", "Si 1.030 0.622 -2.762", "F 2.872 0.178 -0.327", "O -2.334 -1.120 0.558", "O -0.555 -1.128 2.671", "O -0.734 0.843 -0.299", "H 0.503 -0.223 1.964", "H 0.032 -0.342 -3.320", "H 0.588 1.970 -3.235", "H 2.304 0.341 -3.495", "H -1.344 0.113 0.010", "H -2.361 -1.890 -0.035", "H -0.995 1.660 0.159", "H 1.140 1.258 1.945", "H -0.206 -2.014 2.856", "H -3.262 -0.880 0.712", "H -1.252 -1.257 1.987"], "saddle 5": ["O 1.439 -0.963 1.383", "Si 0.622 0.325 0.552", "F 0.084 1.167 1.889", "F 2.015 1.221 0.362", "Si -1.252 -1.016 0.046", "F 1.288 -0.515 -1.333", "O -0.122 1.730 -0.640", "O 2.358 -2.430 -0.530", "O -2.638 2.272 -0.143", "H -3.211 2.101 -0.908", "H -1.978 -0.593 -1.184", "H -0.845 -2.435 -0.161", "H -2.254 -1.024 1.152", "H 1.852 -1.535 -1.072", "H -1.084 1.986 -0.475", "H -2.803 3.200 0.090", "H 2.176 -0.674 1.945", "H 2.091 -2.121 0.396", "H 0.396 2.552 -0.652", "H 1.865 -3.248 -0.716"]}, "run_times": ["search by a learned potential (OrbMol-v2) plus a model of solvation, 3 runs (11 to 20 atoms): 125 to 964 s each on 16 vCPUs (AMD EPYC).", "convergence of saddles, with the descents to their ends, by B3LYP-D4 in C-PCM water, in PySCF, 6 runs (20 atoms): 276 to 788 s each on 8 vCPUs (AMD EPYC, Intel Xeon).", "relaxation of the lowest candidates by B3LYP-D4 in C-PCM water, in PySCF, 7 runs (20 atoms): 94 to 337 s each on 8 vCPUs (AMD EPYC, Intel Xeon).", "vibrations by B3LYP-D4 in C-PCM water, in PySCF, 11 runs (20 atoms): 276 to 599 s each on 16 vCPUs (AMD EPYC, Intel Xeon).", "def2-TZVPD single points in PySCF, in four functionals in SMD water, and in ωB97M-V also in C-PCM and a vacuum, 18 runs (2 to 20 atoms): 11 to 519 s each on 4 vCPUs (AMD EPYC, Intel Xeon).", "search by a learned potential (OrbMol-v2) plus a model of solvation, 4 runs (2 to 9 atoms): 11 to 184 s each on 4 vCPUs (AMD EPYC).", "relaxation of the lowest candidates by B3LYP-D4 in C-PCM water, in PySCF, 9 runs (2 to 11 atoms): 12 to 117 s each on 4 vCPUs (AMD EPYC, Intel Xeon).", "vibrations by B3LYP-D4 in C-PCM water, in PySCF, 6 runs (2 to 11 atoms): 7 to 113 s each on 4 vCPUs (AMD EPYC, Intel Xeon)."]}